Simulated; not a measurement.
{"material": "amorphous Y₀.₉Ti₀.₁O₁.₅₅ on 4H-SiC", "family": "amorphous insulators on GaN and silicon carbide", "design": {"channel": "4H-SiC", "host": "Y", "guest": "Ti", "share": 0.1, "nitrogen": 0}, "what": "one periodic stack of amorphous Y₀.₉Ti₀.₁O₁.₅₅ and 4H-SiC(0001), with two interfaces", "formula": "Ti4Y32C120H24O68Si120", "method": "Quenched from the melt with the learned potential PET-MAD, and partly relaxed in r²SCAN with the channel's inner planes held. The barriers use this stack's line-up, HSE06 edges for the channel, and dielectric-dependent PBE0 edges for the vibrating glass. The channel is two mirrored halves, whose backs are capped with hydrogen and face each other across a gap.", "check_against_measurements": {"summary": "Barriers for holes were compared with 18 photoemission values from three groups, mostly of simple oxides on GaN. A change of insulator within one group's values was 0.63 eV off, against 1.03 eV for predicting no change, but among the metal oxides alone it was hardly better than predicting no change. Barriers for electrons failed the same check (1.6 eV off, no better than no change), and oxynitrides, the interface's own dipole and the other properties are unchecked.", "properties": {"barrier for holes": {"bar": "missed, with an error in a change of 0.63 eV, where 0.5 was allowed and predicting no change gives 1.03", "least_change_taken_as_resolved": "0.65 eV"}}, "failed": {"barrier for electrons": "an error in a change of 1.63 eV, against a bar of 0.50 and 1.60 for predicting no change"}}, "known_limit": "Against 12 measured cases on GaN and SiC, ten of this method's conduction edges were within about 0.8 eV, as often high as low. MgO's was about 3 eV too low, and that of an oxide of Al and Ti 1.5 eV too high. So a change in the barrier for electrons between insulators was no better than predicting none.", "caveats": ["By our own rule, a cell is partly crystallised if its cations' strongest Bragg peak is over half a perfect crystal's. Glassy ones have 0.15 to 0.4 of it, and some lie between.", "The hybrid's gaps of these glasses can miss those of real films by about 2 eV either way. Silica's is 9.9 eV against a measured 8.9 (Afanas'ev and Stesmans, 2000), and MgO's barriers on GaN are 2.3 eV for holes and 0.1 for electrons, against a measured 1.2 and 2.8 (Supardan and colleagues, 2019)."], "caution": "Some of these results are doubtful; see the notes after them.", "quench_ps": 13.8, "partly_crystallised": false, "strongest_bragg_peak_of_the_cations": 0.455, "barriers_ev": {"electrons": 0.251, "holes": 2.355}, "r2scan_gap_at_one_k_point_ev": 1.765, "largest_force_left_ev_angstrom": 0.129, "structure_from_learned_potential": {"lattice_angstrom": [[9.228, 5.328, 0.0], [-9.228, 5.328, 0.0], [0.0, 0.0, 45.348]], "sites_fractional": [["Si", 0.0028, 0.5004, 0.6046], ["Si", 0.1708, 0.8381, 0.6047], ["Si", 0.0019, 0.0018, 0.6034], ["Si", 0.1662, 0.3364, 0.607], ["Si", 0.3358, 0.6737, 0.6041], ["Si", 0.3354, 0.1707, 0.6051], ["Si", 0.5007, 0.5021, 0.6048], ["Si", 0.6707, 0.8339, 0.6037], ["Si", 0.5026, 0.0024, 0.6049], ["Si", 0.6676, 0.3351, 0.6066], ["Si", 0.839, 0.6676, 0.603], ["Si", 0.8314, 0.1648, 0.6037], ["C", 0.1672, 0.6694, 0.5906], ["C", 0.336, 0.003, 0.5908], ["C", 0.1684, 0.1715, 0.5913], ["C", 0.3332, 0.5021, 0.5915], ["C", 0.5041, 0.8368, 0.5904], ["C", 0.5031, 0.3367, 0.5914], ["C", 0.6692, 0.6663, 0.5904], ["C", 0.8348, 0.0007, 0.5898], ["C", 0.6668, 0.1697, 0.591], ["C", 0.8346, 0.4983, 0.5909], ["C", 0.0037, 0.8358, 0.59], ["C", 0.0007, 0.3331, 0.5911], ["Si", 0.1666, 0.6672, 0.549], ["Si", 0.3337, 0.0004, 0.5491], ["Si", 0.1671, 0.1681, 0.5493], ["Si", 0.3328, 0.4998, 0.5494], ["Si", 0.5006, 0.8341, 0.5489], ["Si", 0.5009, 0.3339, 0.5494], ["Si", 0.6667, 0.6663, 0.5488], ["Si", 0.8335, 0.0001, 0.5485], ["Si", 0.6663, 0.1675, 0.5492], ["Si", 0.833, 0.4989, 0.5491], ["Si", 0.0009, 0.8338, 0.5486], ["Si", 0.0005, 0.3333, 0.5492], ["C", 0.1667, 0.5, 0.535], ["C", 0.3333, 0.8333, 0.535], ["C", 0.1667, 1.0, 0.535], ["C", 0.3333, 0.3333, 0.535], ["C", 0.5, 0.6667, 0.535], ["C", 0.5, 0.1667, 0.535], ["C", 0.6667, 0.5, 0.535], ["C", 0.8333, 0.8333, 0.535], ["C", 0.6667, 1.0, 0.535], ["C", 0.8333, 0.3333, 0.535], ["C", 0.0, 0.6667, 0.535], ["C", 0.0, 0.1667, 0.535], ["Si", 0.1667, 0.5, 0.4933], ["Si", 0.3333, 0.8333, 0.4933], ["Si", 0.1667, 1.0, 0.4933], ["Si", 0.3333, 0.3333, 0.4933], ["Si", 0.5, 0.6667, 0.4933], ["Si", 0.5, 0.1667, 0.4933], ["Si", 0.6667, 0.5, 0.4933], ["Si", 0.8333, 0.8333, 0.4933], ["Si", 0.6667, 1.0, 0.4933], ["Si", 0.8333, 0.3333, 0.4933], ["Si", 0.0, 0.6667, 0.4933], ["Si", 0.0, 0.1667, 0.4933], ["C", 0.1667, 0.6667, 0.4794], ["C", 0.3333, 0.0, 0.4794], ["C", 0.1667, 0.1667, 0.4794], ["C", 0.3333, 0.5, 0.4794], ["C", 0.5, 0.8333, 0.4794], ["C", 0.5, 0.3333, 0.4794], ["C", 0.6667, 0.6667, 0.4794], ["C", 0.8333, 0.0, 0.4794], ["C", 0.6667, 0.1667, 0.4794], ["C", 0.8333, 0.5, 0.4794], ["C", 0.0, 0.8333, 0.4794], ["C", 0.0, 0.3333, 0.4794], ["Si", 0.1667, 0.6667, 0.4377], ["Si", 0.3333, 0.0, 0.4377], ["Si", 0.1667, 0.1667, 0.4377], ["Si", 0.3333, 0.5, 0.4377], ["Si", 0.5, 0.8333, 0.4377], ["Si", 0.5, 0.3333, 0.4377], ["Si", 0.6667, 0.6667, 0.4377], ["Si", 0.8333, 0.0, 0.4377], ["Si", 0.6667, 0.1667, 0.4377], ["Si", 0.8333, 0.5, 0.4377], ["Si", 0.0, 0.8333, 0.4377], ["Si", 0.0, 0.3333, 0.4377], ["C", 1.0, 0.5, 0.424], ["C", 0.1667, 0.8333, 0.424], ["C", 0.0, 0.0, 0.424], ["C", 0.1667, 0.3333, 0.424], ["C", 0.3333, 0.6667, 0.424], ["C", 0.3333, 0.1667, 0.424], ["C", 0.5, 0.5, 0.424], ["C", 0.6667, 0.8333, 0.424], ["C", 0.5, 1.0, 0.424], ["C", 0.6667, 0.3333, 0.424], ["C", 0.8333, 0.6667, 0.424], ["C", 0.8333, 0.1667, 0.424], ["Si", 1.0, 0.5, 0.3822], ["Si", 0.1667, 0.8333, 0.3822], ["Si", 0.0, 0.0, 0.3822], ["Si", 0.1667, 0.3333, 0.3822], ["Si", 0.3333, 0.6667, 0.3822], ["Si", 0.3333, 0.1667, 0.3822], ["Si", 0.5, 0.5, 0.3822], ["Si", 0.6667, 0.8333, 0.3822], ["Si", 0.5, 1.0, 0.3822], ["Si", 0.6667, 0.3333, 0.3822], ["Si", 0.8333, 0.6667, 0.3822], ["Si", 0.8333, 0.1667, 0.3822], ["C", 0.1667, 0.6667, 0.3683], ["C", 0.3333, 0.0, 0.3683], ["C", 0.1667, 0.1667, 0.3683], ["C", 0.3333, 0.5, 0.3683], ["C", 0.5, 0.8333, 0.3683], ["C", 0.5, 0.3333, 0.3683], ["C", 0.6667, 0.6667, 0.3683], ["C", 0.8333, 0.0, 0.3683], ["C", 0.6667, 0.1667, 0.3683], ["C", 0.8333, 0.5, 0.3683], ["C", 0.0, 0.8333, 0.3683], ["C", 0.0, 0.3333, 0.3683], ["H", 0.1667, 0.6667, 0.3447], ["H", 0.3333, 0.0, 0.3447], ["H", 0.1667, 0.1667, 0.3447], ["H", 0.3333, 0.5, 0.3447], ["H", 0.5, 0.8333, 0.3447], ["H", 0.5, 0.3333, 0.3447], ["H", 0.6667, 0.6667, 0.3447], ["H", 0.8333, 0.0, 0.3447], ["H", 0.6667, 0.1667, 0.3447], ["H", 0.8333, 0.5, 0.3447], ["H", 0.0, 0.8333, 0.3447], ["H", 0.0, 0.3333, 0.3447], ["Si", 0.0009, 0.5029, 0.9993], ["Si", 0.1644, 0.8388, 0.0005], ["Si", 0.9998, 0.9998, 0.9991], ["Si", 0.1654, 0.3312, 0.9987], ["Si", 0.3295, 0.6693, 0.9983], ["Si", 0.335, 0.1731, 0.9982], ["Si", 0.5002, 0.5099, 0.0004], ["Si", 0.6638, 0.8362, 0.9986], ["Si", 0.4943, 0.9991, 0.9996], ["Si", 0.6679, 0.3417, 0.9984], ["Si", 0.8356, 0.6698, 0.9998], ["Si", 0.8341, 0.1693, 0.0082], ["C", 0.1652, 0.6696, 0.0136], ["C", 0.3339, 0.006, 0.0139], ["C", 0.1657, 0.1666, 0.0131], ["C", 0.3285, 0.5015, 0.0133], ["C", 0.4977, 0.8344, 0.0131], ["C", 0.5014, 0.3389, 0.013], ["C", 0.6696, 0.6733, 0.0139], ["C", 0.833, 0.0014, 0.0136], ["C", 0.6653, 0.1699, 0.0124], ["C", 0.8341, 0.5019, 0.0135], ["C", 0.9978, 0.836, 0.0146], ["C", 0.0014, 0.336, 0.0141], ["Si", 0.1666, 0.6674, 0.0551], ["Si", 0.3331, 0.001, 0.0552], ["Si", 0.1672, 0.1665, 0.055], ["Si", 0.3323, 0.5003, 0.055], ["Si", 0.4987, 0.8324, 0.055], ["Si", 0.5002, 0.3344, 0.0549], ["Si", 0.6671, 0.6679, 0.0552], ["Si", 0.8335, 0.9992, 0.0561], ["Si", 0.6655, 0.1674, 0.0559], ["Si", 0.8334, 0.5009, 0.0552], ["Si", 0.9997, 0.8338, 0.0556], ["Si", 0.0014, 0.3347, 0.0563], ["C", 0.1667, 0.5, 0.0693], ["C", 0.3333, 0.8333, 0.0693], ["C", 0.1667, 1.0, 0.0693], ["C", 0.3333, 0.3333, 0.0693], ["C", 0.5, 0.6667, 0.0693], ["C", 0.5, 0.1667, 0.0693], ["C", 0.6667, 0.5, 0.0693], ["C", 0.8333, 0.8333, 0.0693], ["C", 0.6667, 1.0, 0.0693], ["C", 0.8333, 0.3333, 0.0693], ["C", 0.0, 0.6667, 0.0693], ["C", 0.0, 0.1667, 0.0693], ["Si", 0.1667, 0.5, 0.111], ["Si", 0.3333, 0.8333, 0.111], ["Si", 0.1667, 1.0, 0.111], ["Si", 0.3333, 0.3333, 0.111], ["Si", 0.5, 0.6667, 0.111], ["Si", 0.5, 0.1667, 0.111], ["Si", 0.6667, 0.5, 0.111], ["Si", 0.8333, 0.8333, 0.111], ["Si", 0.6667, 1.0, 0.111], ["Si", 0.8333, 0.3333, 0.111], ["Si", 0.0, 0.6667, 0.111], ["Si", 0.0, 0.1667, 0.111], ["C", 0.1667, 0.6667, 0.125], ["C", 0.3333, 0.0, 0.125], ["C", 0.1667, 0.1667, 0.125], ["C", 0.3333, 0.5, 0.125], ["C", 0.5, 0.8333, 0.125], ["C", 0.5, 0.3333, 0.125], ["C", 0.6667, 0.6667, 0.125], ["C", 0.8333, 0.0, 0.125], ["C", 0.6667, 0.1667, 0.125], ["C", 0.8333, 0.5, 0.125], ["C", 0.0, 0.8333, 0.125], ["C", 0.0, 0.3333, 0.125], ["Si", 0.1667, 0.6667, 0.1666], ["Si", 0.3333, 0.0, 0.1666], ["Si", 0.1667, 0.1667, 0.1666], ["Si", 0.3333, 0.5, 0.1666], ["Si", 0.5, 0.8333, 0.1666], ["Si", 0.5, 0.3333, 0.1666], ["Si", 0.6667, 0.6667, 0.1666], ["Si", 0.8333, 0.0, 0.1666], ["Si", 0.6667, 0.1667, 0.1666], ["Si", 0.8333, 0.5, 0.1666], ["Si", 0.0, 0.8333, 0.1666], ["Si", 0.0, 0.3333, 0.1666], ["C", 1.0, 0.5, 0.1803], ["C", 0.1667, 0.8333, 0.1803], ["C", 0.0, 0.0, 0.1803], ["C", 0.1667, 0.3333, 0.1803], ["C", 0.3333, 0.6667, 0.1803], ["C", 0.3333, 0.1667, 0.1803], ["C", 0.5, 0.5, 0.1803], ["C", 0.6667, 0.8333, 0.1803], ["C", 0.5, 1.0, 0.1803], ["C", 0.6667, 0.3333, 0.1803], ["C", 0.8333, 0.6667, 0.1803], ["C", 0.8333, 0.1667, 0.1803], ["Si", 1.0, 0.5, 0.2221], ["Si", 0.1667, 0.8333, 0.2221], ["Si", 0.0, 0.0, 0.2221], ["Si", 0.1667, 0.3333, 0.2221], ["Si", 0.3333, 0.6667, 0.2221], ["Si", 0.3333, 0.1667, 0.2221], ["Si", 0.5, 0.5, 0.2221], ["Si", 0.6667, 0.8333, 0.2221], ["Si", 0.5, 1.0, 0.2221], ["Si", 0.6667, 0.3333, 0.2221], ["Si", 0.8333, 0.6667, 0.2221], ["Si", 0.8333, 0.1667, 0.2221], ["C", 0.1667, 0.6667, 0.236], ["C", 0.3333, 0.0, 0.236], ["C", 0.1667, 0.1667, 0.236], ["C", 0.3333, 0.5, 0.236], ["C", 0.5, 0.8333, 0.236], ["C", 0.5, 0.3333, 0.236], ["C", 0.6667, 0.6667, 0.236], ["C", 0.8333, 0.0, 0.236], ["C", 0.6667, 0.1667, 0.236], ["C", 0.8333, 0.5, 0.236], ["C", 0.0, 0.8333, 0.236], ["C", 0.0, 0.3333, 0.236], ["H", 0.1667, 0.6667, 0.2596], ["H", 0.3333, 0.0, 0.2596], ["H", 0.1667, 0.1667, 0.2596], ["H", 0.3333, 0.5, 0.2596], ["H", 0.5, 0.8333, 0.2596], ["H", 0.5, 0.3333, 0.2596], ["H", 0.6667, 0.6667, 0.2596], ["H", 0.8333, 0.0, 0.2596], ["H", 0.6667, 0.1667, 0.2596], ["H", 0.8333, 0.5, 0.2596], ["H", 0.0, 0.8333, 0.2596], ["H", 0.0, 0.3333, 0.2596], ["O", 0.6813, 0.3245, 0.7521], ["O", 0.3004, 0.2255, 0.8478], ["Y", 0.1861, 0.4976, 0.9323], ["Y", 0.9174, 0.772, 0.8047], ["Ti", 0.2971, 0.7622, 0.7256], ["O", 0.0024, 0.4885, 0.9639], ["O", 0.7167, 0.1836, 0.6941], ["Y", 0.58, 0.0815, 0.7382], ["O", 0.5004, 0.5108, 0.6412], ["O", 0.3473, 0.8743, 0.846], ["O", 0.1129, 0.7342, 0.7162], ["O", 0.2504, 0.4257, 0.8027], ["O", 0.8414, 0.2617, 0.8136], ["O", 0.7067, 0.7882, 0.7923], ["O", 0.4901, 0.2022, 0.703], ["O", 0.2379, 0.2488, 0.75], ["Y", 0.3433, 0.5431, 0.6679], ["O", 0.1509, 0.3198, 0.963], ["O", 0.6296, 0.2846, 0.85], ["O", 0.9745, 0.041, 0.8221], ["Y", 0.6406, 0.1554, 0.9309], ["O", 0.8555, 0.3002, 0.9134], ["O", 0.55, 0.048, 0.7917], ["Y", 0.2456, 0.4631, 0.7511], ["O", 0.1523, 0.956, 0.7896], ["O", 0.328, 0.9449, 0.7471], ["O", 0.7006, 0.5903, 0.911], ["Y", 0.1272, 0.6582, 0.8664], ["O", 0.4419, 0.9006, 0.7015], ["O", 0.9131, 0.0889, 0.6913], ["Y", 0.7477, 0.0193, 0.7991], ["Y", 0.8367, 0.299, 0.8654], ["O", 0.6538, 0.485, 0.7029], ["Y", 0.0142, 0.671, 0.6695], ["Y", 0.2226, 0.1908, 0.8013], ["Y", 0.6459, 0.2926, 0.8023], ["Y", 0.1175, 0.9284, 0.7398], ["O", 0.1072, 0.6553, 0.9149], ["O", 0.8884, 0.5223, 0.8749], ["O", 0.8826, 0.4578, 0.6936], ["O", 0.7258, 0.9721, 0.8517], ["O", 0.5854, 0.7427, 0.6963], ["O", 0.679, 0.8303, 0.6396], ["O", 0.3379, 0.6873, 0.6398], ["Y", 0.8764, 0.5209, 0.928], ["O", 0.3127, 0.6308, 0.8873], ["O", 0.8968, 0.8068, 0.6938], ["Y", 0.698, 0.5346, 0.863], ["O", 0.34, 0.1742, 0.6404], ["O", 0.1622, 0.8537, 0.9655], ["O", 0.0059, 0.4987, 0.6409], ["Y", 0.8055, 0.8101, 0.9348], ["O", 0.6755, 0.8529, 0.9631], ["Ti", 0.6697, 0.3303, 0.6848], ["Y", 0.4779, 0.3426, 0.7397], ["O", 0.8982, 0.7376, 0.7553], ["O", 0.1698, 0.0356, 0.6963], ["O", 0.0788, 0.4309, 0.855], ["Y", 0.288, 0.4221, 0.8629], ["O", 0.9399, 0.9954, 0.8987], ["Y", 0.6963, 0.7724, 0.741], ["O", 0.4906, 0.0022, 0.9639], ["O", 0.4977, 0.5554, 0.7522], ["O", 0.2497, 0.572, 0.7084], ["Y", 0.4958, 0.8193, 0.868], ["O", 0.4587, 0.3163, 0.7895], ["O", 0.0292, 0.4509, 0.7584], ["O", 0.0027, 0.9979, 0.6392], ["O", 0.5081, 0.9742, 0.9002], ["O", 0.8448, 0.6691, 0.9637], ["Y", 0.408, 0.1132, 0.8714], ["O", 0.5058, 0.0029, 0.6411], ["O", 0.8576, 0.779, 0.8532], ["O", 0.8198, 0.1529, 0.6395], ["Y", 0.8913, 0.5247, 0.7395], ["O", 0.7115, 0.9825, 0.7502], ["Y", 0.647, 0.9629, 0.6726], ["Y", 0.2988, 0.86, 0.932], ["O", 0.7299, 0.5404, 0.8121], ["O", 0.6683, 0.3387, 0.6438], ["Y", 0.1518, 0.1225, 0.9289], ["Y", 0.3061, 0.8688, 0.7958], ["Y", 0.9487, 0.3018, 0.6722], ["O", 0.3189, 0.674, 0.9621], ["O", 0.2844, 0.3525, 0.9093], ["Y", 0.0534, 0.4539, 0.806], ["O", 0.8522, 0.6659, 0.6389], ["O", 0.5035, 0.5334, 0.9656], ["O", 0.9875, 0.9909, 0.963], ["O", 0.321, 0.7073, 0.7631], ["Ti", 0.9993, 0.9931, 0.6787], ["Y", 0.689, 0.6569, 0.669], ["Y", 0.4965, 0.3943, 0.9327], ["O", 0.1625, 0.3504, 0.644], ["Ti", 0.8908, 0.9599, 0.8586], ["O", 0.3376, 0.191, 0.9621], ["Y", 0.5319, 0.5567, 0.8016], ["Y", 0.3476, 0.0294, 0.6703], ["O", 0.2443, 0.0066, 0.9057], ["O", 0.671, 0.345, 0.9619], ["O", 0.083, 0.6728, 0.815], ["O", 0.1747, 0.8426, 0.6414], ["O", 0.5521, 0.2629, 0.9056], ["O", 0.51, 0.5867, 0.8498]]}, "structure_after_r2scan": {"lattice_angstrom": [[9.228, 5.328, 0.0], [-9.228, 5.328, 0.0], [0.0, 0.0, 45.348]], "sites_fractional": [["Si", 0.0023, 0.4967, 0.6043], ["Si", 0.1693, 0.8339, 0.6045], ["Si", 0.0013, 0.9987, 0.6036], ["Si", 0.1655, 0.3327, 0.6065], ["Si", 0.3356, 0.6705, 0.6042], ["Si", 0.3346, 0.1671, 0.6051], ["Si", 0.4999, 0.4983, 0.6045], ["Si", 0.6706, 0.8301, 0.6037], ["Si", 0.5019, 0.9989, 0.6046], ["Si", 0.6671, 0.332, 0.6062], ["Si", 0.8389, 0.6649, 0.6031], ["Si", 0.8303, 0.1606, 0.6037], ["C", 0.1671, 0.6662, 0.5906], ["C", 0.3351, 0.9998, 0.5908], ["C", 0.1679, 0.168, 0.5914], ["C", 0.3328, 0.4995, 0.5915], ["C", 0.5039, 0.8337, 0.5905], ["C", 0.5021, 0.3332, 0.5913], ["C", 0.669, 0.663, 0.5905], ["C", 0.8346, 0.9976, 0.5899], ["C", 0.6665, 0.1668, 0.5909], ["C", 0.8344, 0.496, 0.5909], ["C", 0.0029, 0.8333, 0.5901], ["C", 0.9994, 0.3294, 0.5911], ["Si", 0.1666, 0.6667, 0.549], ["Si", 0.3336, 0.9998, 0.5491], ["Si", 0.1669, 0.1674, 0.5494], ["Si", 0.3327, 0.4994, 0.5494], ["Si", 0.5007, 0.8335, 0.5489], ["Si", 0.5007, 0.3333, 0.5493], ["Si", 0.6669, 0.6658, 0.5488], ["Si", 0.8335, 0.9996, 0.5486], ["Si", 0.6663, 0.1671, 0.5491], ["Si", 0.833, 0.4985, 0.549], ["Si", 0.0007, 0.8334, 0.5487], ["Si", 0.0001, 0.3325, 0.5492], ["C", 0.1667, 0.5, 0.535], ["C", 0.3333, 0.8333, 0.535], ["C", 0.1667, 1.0, 0.535], ["C", 0.3333, 0.3333, 0.535], ["C", 0.5, 0.6667, 0.535], ["C", 0.5, 0.1667, 0.535], ["C", 0.6667, 0.5, 0.535], ["C", 0.8333, 0.8333, 0.535], ["C", 0.6667, 1.0, 0.535], ["C", 0.8333, 0.3333, 0.535], ["C", 0.0, 0.6667, 0.535], ["C", 0.0, 0.1667, 0.535], ["Si", 0.1667, 0.5, 0.4933], ["Si", 0.3333, 0.8333, 0.4933], ["Si", 0.1667, 1.0, 0.4933], ["Si", 0.3333, 0.3333, 0.4933], ["Si", 0.5, 0.6667, 0.4933], ["Si", 0.5, 0.1667, 0.4933], ["Si", 0.6667, 0.5, 0.4933], ["Si", 0.8333, 0.8333, 0.4933], ["Si", 0.6667, 1.0, 0.4933], ["Si", 0.8333, 0.3333, 0.4933], ["Si", 0.0, 0.6667, 0.4933], ["Si", 0.0, 0.1667, 0.4933], ["C", 0.1667, 0.6667, 0.4794], ["C", 0.3333, 0.0, 0.4794], ["C", 0.1667, 0.1667, 0.4794], ["C", 0.3333, 0.5, 0.4794], ["C", 0.5, 0.8333, 0.4794], ["C", 0.5, 0.3333, 0.4794], ["C", 0.6667, 0.6667, 0.4794], ["C", 0.8333, 0.0, 0.4794], ["C", 0.6667, 0.1667, 0.4794], ["C", 0.8333, 0.5, 0.4794], ["C", 0.0, 0.8333, 0.4794], ["C", 0.0, 0.3333, 0.4794], ["Si", 0.1667, 0.6667, 0.4377], ["Si", 0.3333, 0.0, 0.4377], ["Si", 0.1667, 0.1667, 0.4377], ["Si", 0.3333, 0.5, 0.4377], ["Si", 0.5, 0.8333, 0.4377], ["Si", 0.5, 0.3333, 0.4377], ["Si", 0.6667, 0.6667, 0.4377], ["Si", 0.8333, 0.0, 0.4377], ["Si", 0.6667, 0.1667, 0.4377], ["Si", 0.8333, 0.5, 0.4377], ["Si", 0.0, 0.8333, 0.4377], ["Si", 0.0, 0.3333, 0.4377], ["C", 1.0, 0.5, 0.424], ["C", 0.1667, 0.8333, 0.424], ["C", 0.0, 0.0, 0.424], ["C", 0.1667, 0.3333, 0.424], ["C", 0.3333, 0.6667, 0.424], ["C", 0.3333, 0.1667, 0.424], ["C", 0.5, 0.5, 0.424], ["C", 0.6667, 0.8333, 0.424], ["C", 0.5, 1.0, 0.424], ["C", 0.6667, 0.3333, 0.424], ["C", 0.8333, 0.6667, 0.424], ["C", 0.8333, 0.1667, 0.424], ["Si", 1.0, 0.5, 0.3822], ["Si", 0.1667, 0.8333, 0.3822], ["Si", 0.0, 0.0, 0.3822], ["Si", 0.1667, 0.3333, 0.3822], ["Si", 0.3333, 0.6667, 0.3822], ["Si", 0.3333, 0.1667, 0.3822], ["Si", 0.5, 0.5, 0.3822], ["Si", 0.6667, 0.8333, 0.3822], ["Si", 0.5, 1.0, 0.3822], ["Si", 0.6667, 0.3333, 0.3822], ["Si", 0.8333, 0.6667, 0.3822], ["Si", 0.8333, 0.1667, 0.3822], ["C", 0.1667, 0.6667, 0.3683], ["C", 0.3333, 0.0, 0.3683], ["C", 0.1667, 0.1667, 0.3683], ["C", 0.3333, 0.5, 0.3683], ["C", 0.5, 0.8333, 0.3683], ["C", 0.5, 0.3333, 0.3683], ["C", 0.6667, 0.6667, 0.3683], ["C", 0.8333, 0.0, 0.3683], ["C", 0.6667, 0.1667, 0.3683], ["C", 0.8333, 0.5, 0.3683], ["C", 0.0, 0.8333, 0.3683], ["C", 0.0, 0.3333, 0.3683], ["H", 0.1667, 0.6667, 0.3447], ["H", 0.3333, 0.0, 0.3447], ["H", 0.1667, 0.1667, 0.3447], ["H", 0.3333, 0.5, 0.3447], ["H", 0.5, 0.8333, 0.3447], ["H", 0.5, 0.3333, 0.3447], ["H", 0.6667, 0.6667, 0.3447], ["H", 0.8333, 0.0, 0.3447], ["H", 0.6667, 0.1667, 0.3447], ["H", 0.8333, 0.5, 0.3447], ["H", 0.0, 0.8333, 0.3447], ["H", 0.0, 0.3333, 0.3447], ["Si", 0.9994, 0.5001, 0.9994], ["Si", 0.1626, 0.8365, 0.0003], ["Si", 0.9973, 0.9969, 0.9992], ["Si", 0.1638, 0.3282, 0.999], ["Si", 0.3279, 0.6663, 0.9983], ["Si", 0.3329, 0.1699, 0.9983], ["Si", 0.4993, 0.5078, 0.9999], ["Si", 0.6623, 0.8343, 0.9987], ["Si", 0.492, 0.9956, 0.9996], ["Si", 0.6661, 0.3386, 0.9983], ["Si", 0.8345, 0.6668, 0.9998], ["Si", 0.8331, 0.1675, 0.0078], ["C", 0.164, 0.6678, 0.0135], ["C", 0.3322, 0.0033, 0.0138], ["C", 0.1642, 0.1638, 0.0132], ["C", 0.328, 0.4995, 0.0131], ["C", 0.4961, 0.8318, 0.0131], ["C", 0.4999, 0.3368, 0.0127], ["C", 0.6685, 0.671, 0.0136], ["C", 0.8314, 0.9996, 0.0137], ["C", 0.6636, 0.1672, 0.0122], ["C", 0.8325, 0.4992, 0.0134], ["C", 0.9964, 0.8334, 0.0145], ["C", 0.0002, 0.334, 0.0142], ["Si", 0.1662, 0.667, 0.055], ["Si", 0.3327, 0.0004, 0.0552], ["Si", 0.1668, 0.1658, 0.0549], ["Si", 0.3323, 0.4999, 0.0549], ["Si", 0.4983, 0.8318, 0.0549], ["Si", 0.5001, 0.3342, 0.0547], ["Si", 0.667, 0.6675, 0.0551], ["Si", 0.8333, 0.999, 0.0561], ["Si", 0.6655, 0.1668, 0.0558], ["Si", 0.8331, 0.5004, 0.0551], ["Si", 0.9995, 0.8334, 0.0555], ["Si", 0.001, 0.3341, 0.0563], ["C", 0.1667, 0.5, 0.0693], ["C", 0.3333, 0.8333, 0.0693], ["C", 0.1667, 1.0, 0.0693], ["C", 0.3333, 0.3333, 0.0693], ["C", 0.5, 0.6667, 0.0693], ["C", 0.5, 0.1667, 0.0693], ["C", 0.6667, 0.5, 0.0693], ["C", 0.8333, 0.8333, 0.0693], ["C", 0.6667, 1.0, 0.0693], ["C", 0.8333, 0.3333, 0.0693], ["C", 0.0, 0.6667, 0.0693], ["C", 0.0, 0.1667, 0.0693], ["Si", 0.1667, 0.5, 0.111], ["Si", 0.3333, 0.8333, 0.111], ["Si", 0.1667, 1.0, 0.111], ["Si", 0.3333, 0.3333, 0.111], ["Si", 0.5, 0.6667, 0.111], ["Si", 0.5, 0.1667, 0.111], ["Si", 0.6667, 0.5, 0.111], ["Si", 0.8333, 0.8333, 0.111], ["Si", 0.6667, 1.0, 0.111], ["Si", 0.8333, 0.3333, 0.111], ["Si", 0.0, 0.6667, 0.111], ["Si", 0.0, 0.1667, 0.111], ["C", 0.1667, 0.6667, 0.125], ["C", 0.3333, 0.0, 0.125], ["C", 0.1667, 0.1667, 0.125], ["C", 0.3333, 0.5, 0.125], ["C", 0.5, 0.8333, 0.125], ["C", 0.5, 0.3333, 0.125], ["C", 0.6667, 0.6667, 0.125], ["C", 0.8333, 0.0, 0.125], ["C", 0.6667, 0.1667, 0.125], ["C", 0.8333, 0.5, 0.125], ["C", 0.0, 0.8333, 0.125], ["C", 0.0, 0.3333, 0.125], ["Si", 0.1667, 0.6667, 0.1666], ["Si", 0.3333, 0.0, 0.1666], ["Si", 0.1667, 0.1667, 0.1666], ["Si", 0.3333, 0.5, 0.1666], ["Si", 0.5, 0.8333, 0.1666], ["Si", 0.5, 0.3333, 0.1666], ["Si", 0.6667, 0.6667, 0.1666], ["Si", 0.8333, 0.0, 0.1666], ["Si", 0.6667, 0.1667, 0.1666], ["Si", 0.8333, 0.5, 0.1666], ["Si", 0.0, 0.8333, 0.1666], ["Si", 0.0, 0.3333, 0.1666], ["C", 1.0, 0.5, 0.1803], ["C", 0.1667, 0.8333, 0.1803], ["C", 0.0, 0.0, 0.1803], ["C", 0.1667, 0.3333, 0.1803], ["C", 0.3333, 0.6667, 0.1803], ["C", 0.3333, 0.1667, 0.1803], ["C", 0.5, 0.5, 0.1803], ["C", 0.6667, 0.8333, 0.1803], ["C", 0.5, 1.0, 0.1803], ["C", 0.6667, 0.3333, 0.1803], ["C", 0.8333, 0.6667, 0.1803], ["C", 0.8333, 0.1667, 0.1803], ["Si", 1.0, 0.5, 0.2221], ["Si", 0.1667, 0.8333, 0.2221], ["Si", 0.0, 0.0, 0.2221], ["Si", 0.1667, 0.3333, 0.2221], ["Si", 0.3333, 0.6667, 0.2221], ["Si", 0.3333, 0.1667, 0.2221], ["Si", 0.5, 0.5, 0.2221], ["Si", 0.6667, 0.8333, 0.2221], ["Si", 0.5, 1.0, 0.2221], ["Si", 0.6667, 0.3333, 0.2221], ["Si", 0.8333, 0.6667, 0.2221], ["Si", 0.8333, 0.1667, 0.2221], ["C", 0.1667, 0.6667, 0.236], ["C", 0.3333, 0.0, 0.236], ["C", 0.1667, 0.1667, 0.236], ["C", 0.3333, 0.5, 0.236], ["C", 0.5, 0.8333, 0.236], ["C", 0.5, 0.3333, 0.236], ["C", 0.6667, 0.6667, 0.236], ["C", 0.8333, 0.0, 0.236], ["C", 0.6667, 0.1667, 0.236], ["C", 0.8333, 0.5, 0.236], ["C", 0.0, 0.8333, 0.236], ["C", 0.0, 0.3333, 0.236], ["H", 0.1667, 0.6667, 0.2596], ["H", 0.3333, 0.0, 0.2596], ["H", 0.1667, 0.1667, 0.2596], ["H", 0.3333, 0.5, 0.2596], ["H", 0.5, 0.8333, 0.2596], ["H", 0.5, 0.3333, 0.2596], ["H", 0.6667, 0.6667, 0.2596], ["H", 0.8333, 0.0, 0.2596], ["H", 0.6667, 0.1667, 0.2596], ["H", 0.8333, 0.5, 0.2596], ["H", 0.0, 0.8333, 0.2596], ["H", 0.0, 0.3333, 0.2596], ["O", 0.675, 0.3031, 0.7524], ["O", 0.295, 0.2073, 0.8476], ["Y", 0.1833, 0.4877, 0.9328], ["Y", 0.9098, 0.7464, 0.8045], ["Ti", 0.2911, 0.7459, 0.7253], ["O", 0.0005, 0.483, 0.9639], ["O", 0.7113, 0.168, 0.6939], ["Y", 0.575, 0.0625, 0.7377], ["O", 0.4989, 0.504, 0.641], ["O", 0.3394, 0.8535, 0.846], ["O", 0.106, 0.7163, 0.7161], ["O", 0.2432, 0.4066, 0.8027], ["O", 0.8348, 0.2393, 0.8138], ["O", 0.7007, 0.7649, 0.7919], ["O", 0.4862, 0.1873, 0.7028], ["O", 0.2312, 0.2306, 0.7505], ["Y", 0.3416, 0.5344, 0.6675], ["O", 0.1488, 0.3143, 0.9634], ["O", 0.6238, 0.2612, 0.8502], ["O", 0.968, 0.0234, 0.8227], ["Y", 0.6333, 0.1472, 0.9312], ["O", 0.8486, 0.2869, 0.9141], ["O", 0.5438, 0.0256, 0.7914], ["Y", 0.2391, 0.4457, 0.751], ["O", 0.1426, 0.9345, 0.7894], ["O", 0.3212, 0.9273, 0.747], ["O", 0.6974, 0.5781, 0.9108], ["Y", 0.121, 0.6398, 0.8663], ["O", 0.435, 0.8845, 0.7011], ["O", 0.9267, 0.093, 0.6925], ["Y", 0.7399, 0.9957, 0.7988], ["Y", 0.8324, 0.2819, 0.866], ["O", 0.6519, 0.4712, 0.7031], ["Y", 0.013, 0.6592, 0.6688], ["Y", 0.215, 0.1709, 0.8012], ["Y", 0.6388, 0.2685, 0.8023], ["Y", 0.1076, 0.9075, 0.7393], ["O", 0.1033, 0.6439, 0.9146], ["O", 0.8821, 0.5031, 0.8749], ["O", 0.8786, 0.4432, 0.6932], ["O", 0.7147, 0.9433, 0.8512], ["O", 0.576, 0.7246, 0.6959], ["O", 0.6785, 0.8223, 0.6397], ["O", 0.3388, 0.6828, 0.6402], ["Y", 0.8723, 0.5112, 0.9285], ["O", 0.3075, 0.6137, 0.8872], ["O", 0.8872, 0.8018, 0.6955], ["Y", 0.6883, 0.5103, 0.8635], ["O", 0.3382, 0.1681, 0.6405], ["O", 0.1591, 0.85, 0.9653], ["O", 0.0058, 0.4924, 0.6406], ["Y", 0.7972, 0.7986, 0.9352], ["O", 0.6725, 0.8498, 0.9631], ["Ti", 0.666, 0.3168, 0.6844], ["Y", 0.4697, 0.3207, 0.7398], ["O", 0.8904, 0.7131, 0.7552], ["O", 0.1665, 0.0201, 0.6965], ["O", 0.0726, 0.4121, 0.8553], ["Y", 0.2807, 0.4025, 0.8629], ["O", 0.9323, 0.9757, 0.898], ["Y", 0.6893, 0.7497, 0.74], ["O", 0.4849, 0.9949, 0.9639], ["O", 0.4899, 0.5328, 0.7521], ["O", 0.2416, 0.5548, 0.7082], ["Y", 0.4893, 0.8055, 0.8689], ["O", 0.4515, 0.2922, 0.7896], ["O", 0.0228, 0.4319, 0.7587], ["O", 0.0004, 0.9924, 0.6396], ["O", 0.503, 0.9638, 0.9002], ["O", 0.8428, 0.6629, 0.9636], ["Y", 0.4025, 0.0966, 0.8714], ["O", 0.5035, 0.9968, 0.6409], ["O", 0.8504, 0.7554, 0.8525], ["O", 0.8161, 0.1435, 0.6396], ["Y", 0.8842, 0.5044, 0.7391], ["O", 0.7051, 0.9606, 0.7499], ["Y", 0.6375, 0.9494, 0.6715], ["Y", 0.2939, 0.8485, 0.9326], ["O", 0.7228, 0.5152, 0.8121], ["O", 0.6678, 0.3336, 0.6437], ["Y", 0.1477, 0.1086, 0.9294], ["Y", 0.2986, 0.8488, 0.7952], ["Y", 0.9491, 0.2924, 0.6716], ["O", 0.3162, 0.6679, 0.962], ["O", 0.278, 0.3376, 0.9094], ["Y", 0.0455, 0.4321, 0.8061], ["O", 0.8536, 0.6627, 0.6392], ["O", 0.5034, 0.5299, 0.9649], ["O", 0.9815, 0.9846, 0.9631], ["O", 0.316, 0.69, 0.7628], ["Ti", 0.9972, 0.9855, 0.6792], ["Y", 0.6862, 0.6456, 0.6688], ["Y", 0.4909, 0.3842, 0.933], ["O", 0.1609, 0.3443, 0.6434], ["Ti", 0.8821, 0.9357, 0.8583], ["O", 0.3351, 0.1847, 0.9621], ["Y", 0.5268, 0.534, 0.8016], ["Y", 0.3432, 0.0196, 0.6694], ["O", 0.2412, 0.9948, 0.906], ["O", 0.6677, 0.339, 0.9616], ["O", 0.0761, 0.6518, 0.8149], ["O", 0.1709, 0.834, 0.6412], ["O", 0.5461, 0.2541, 0.905], ["O", 0.503, 0.5599, 0.8496]]}, "definitions": "The barrier for holes is the channel's valence edge less the insulator's, and that for electrons is the insulator's conduction edge less the channel's. By our own rule, the glass's valence edge passes over one filled level for every 20 anions, which in oxides usually puts it 0.2 to 0.7 eV under the highest, and with nitrogen can put it further. Its conduction edge passes over up to as many empty levels that are spread over fewer than ten atoms.", "notes_on_the_results": {"caveats": ["Half or more of this design's stacks partly crystallised, so its mean barriers aren't those of a wholly amorphous insulator."]}, "run_times": ["r²SCAN and HSE06 on the channel's crystal (8 atoms): 8 s on 16 vCPUs (Intel Xeon).", "melt, quench and vibrations of the glass with PET-MAD, 6 runs (102 atoms): 833 to 969 s each on 4 vCPUs (Intel Xeon).", "r²SCAN relaxation of the glass in the DFT code, 6 runs (102 atoms): 126 to 508 s each on 16 vCPUs (AMD EPYC, Intel Xeon).", "levels of the glass in the DFT code, once with HSE06 and twice with dielectric-dependent PBE0, 6 runs (102 atoms): 222 to 388 s each on 16 vCPUs (AMD EPYC, Intel Xeon).", "melt and quench of the insulator on the channel with PET-MAD, 10 runs (272 atoms): 815 to 1,704 s each on 16 vCPUs (AMD EPYC, Intel Xeon).", "r²SCAN relaxation of the stack in the DFT code, 10 runs (368 atoms): 173 to 421 s each on 16 vCPUs (AMD EPYC, Intel Xeon)."]}